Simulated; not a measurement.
{"formula": "CaIr2Zn9", "space_group": "I4_1/amd", "property": "Bader charges", "method": {"name": "r²SCAN, with Bader's analysis of the density", "program": "our DFT code", "known_error": "In our tests on over 100 crystals, our DFT code's and VASP's mean charges of an element differed by 0.01 e in the median, and by about 0.3 e at most, in perchlorates, where our DFT code's match a calculation with all the electrons."}, "notes": ["Sites are numbered by element in the order of the structure's list, and are given only where an element's atoms differ by 0.05 e or more.", "A Bader charge is not an oxidation state: in a salt it's usually smaller, and in an alloy it also counts how the atoms share the space.", "Our own script averages the atoms' charges, and gives any maximum of the density on a bond between two like atoms of a non-metal or metalloid to those atoms.", "Electrons between the atoms, as in an electride, count as an atom's unless the density has a maximum there.", "The values leave out spin–orbit coupling."], "values": {"mean_charges_e": {"Ca": 1.43, "Ir": -1.25, "Zn": 0.12}, "charges_of_unlike_sites_e": {"Zn1": 0.39, "Zn2": 0.09}, "mean_basin_volumes_Å3": {"Ca": 14.4, "Ir": 22.1, "Zn": 14.4}}, "structure": {"origin_choice": 2, "cell": {"a": 10.455, "c": 6.897}, "sites": [["Ca", "4a", 0, 0.75, 0.125], ["Ir", "8d", 0, 0, 0.5], ["Zn", "4b", 0, 0.25, 0.375], ["Zn", "32i", 0.1219, 0.0414, 0.1831]], "relaxed_in": "r²SCAN", "starting_structure": "a calculated one from the Alexandria database"}, "ground_state": {"method": "r²SCAN", "program": "our DFT code", "energy_above_hull_meV_per_atom": 27, "magnetic_order": "none"}, "run_times": {"this_property": ["Our DFT code, r²SCAN single point with Bader charges (24 atoms, 256 k-points): 47 s on 16 vCPUs (Intel Xeon)."]}}